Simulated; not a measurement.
{"formula": "CaAg", "space_group": "Pnma", "property": "Bader charges", "method": {"name": "r²SCAN, with Bader's analysis of the density", "program": "our DFT code", "known_error": "In our tests on over 100 crystals, our DFT code's and VASP's mean charges of an element differed by 0.01 e in the median, and by about 0.3 e at most, in perchlorates, where our DFT code's match a calculation with all the electrons."}, "notes": ["A Bader charge is not an oxidation state: in a salt it's usually smaller, and in an alloy it also counts how the atoms share the space.", "Our own script averages the atoms' charges, and gives any maximum of the density on a bond between two like atoms of a non-metal or metalloid to those atoms.", "Electrons between the atoms, as in an electride, count as an atom's unless the density has a maximum there."], "structure": {"cell": {"a": 7.678, "b": 4.636, "c": 6.01}, "sites": [["Ca", "4c", 0.1795, 0.25, 0.1333], ["Ag", "4c", 0.0354, 0.25, 0.6301]], "relaxed_in": "r²SCAN", "starting_structure": "a calculated one from the Alexandria database"}, "values": {"mean_charges_e": {"Ca": 1.35, "Ag": -1.35}, "mean_basin_volumes_Å3": {"Ca": 16.3, "Ag": 37.2}}, "ground_state": {"method": "r²SCAN", "program": "our DFT code", "energy_above_hull_meV_per_atom": 0, "magnetic_order": "none"}, "run_times": {"this_property": ["Our DFT code, r²SCAN single point with Bader charges (8 atoms, 420 k-points): 28 s on 4 vCPUs (AMD EPYC)."]}}